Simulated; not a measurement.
{"formula": "SiSe2", "space_group": "I-42d", "property": "Pockels effect", "method": {"name": "r²SCAN perturbation theory for χ⁽²⁾, the Raman tensors and the Born charges, and r²SCAN+rVV10 finite displacements for the vibrations at Γ, in a clamped cell at 0 K and at low optical frequency", "program": "The DFT code, with our own scripts for combining those by Veithen, Gonze and Ghosez's formula", "known_error": "In our tests on ten bulk crystals with gaps over 1.5 eV in r²SCAN, a main entry was typically 16% from the measured one and 0.6 to 1.3 times it, but three or four times off against films of AlN and GaN, and other entries were rougher."}, "notes": ["r is in Voigt's notation, with x, y and z along a, b and c. Symmetry gives the entries that aren't listed, and all change sign in the inverted crystal.", "Each largest value is over all polarisations of the light and directions of the field. The field's sense, which isn't given, is the one that makes r positive, and its parts' signs follow that.", "A field E changes the refractive index n by −n³rE/2.", "The remaining notes are on the crystal's structure and ground state.", "The gap in r²SCAN+rVV10 is typically 20 to 30% too narrow, by our tests."], "values": {"largest_r_pm_per_V": 3.92, "largest_n3r_pm_per_V": 57.3, "largest_n3r_over_the_permittivity_along_the_field_pm_per_V": 7.16, "of_the_largest_r": {"light_polarised": "at θ = 52° from z and φ = 45° from x", "field": "at θ = 60° from z and φ = 45° from x", "electrons_part_pm_per_V": 3.04, "ions_part_pm_per_V": 0.88, "clamped_permittivity_along_the_field": 8.03, "vibrations_that_give_most": [{"frequency_cm-1": 75, "part_pm_per_V": 0.66, "kinetic_energy": "97% on Se"}, {"frequency_cm-1": 132, "part_pm_per_V": 0.32, "kinetic_energy": "84% on Se and 16% on Si"}, {"frequency_cm-1": 344, "part_pm_per_V": -0.18, "kinetic_energy": "69% on Si and 31% on Se"}]}, "r_pm_per_V": {"r41": -3.51, "r63": -3.11}, "electrons_parts_pm_per_V": {"r41": -2.63, "r63": -2.67}, "ions_parts_pm_per_V": {"r41": -0.89, "r63": -0.43}, "refractive_indices_for_light_polarised": {"across c": 2.438, "along c": 2.459}}, "structure": {"cell": {"a": 5.784, "c": 9.17}, "sites": [["Si", "4a", 0, 0, 0], ["Se", "8d", 0.2334, 0.25, 0.125]], "relaxed_in": "r²SCAN+rVV10", "starting_structure": "a calculated one from the Alexandria database"}, "ground_state": {"method": "r²SCAN+rVV10", "program": "dft", "energy_above_hull_meV_per_atom": 0, "magnetic_order": "none"}, "notes_on_the_results": {"notes": ["The electrons' response keeps r²SCAN's own gap, which is about 2.9 eV on its k-mesh, though a mesh can miss the band edges. The cell is clamped, as above its acoustic resonances, so the part that a piezoelectric strain adds is left out.", "The product n³r is largest for about the same light and field as r.", "The ratio of n³r to the clamped permittivity along the field is largest for about the same light and field as r."]}, "run_times": {"this_property": ["r²SCAN DFPT Raman tensors and χ⁽²⁾ with their ground state (6 atoms, 4×4×4 k-mesh, further k-points of its own for the field's response): 47 s on 16 vCPUs (Intel Xeon).", "r²SCAN+rVV10 finite-difference Γ-point phonons with their ground state (6 atoms, 5×5×5 k-mesh): 29 s on 16 vCPUs (Intel Xeon).", "r²SCAN DFPT permittivity and Born charges with their ground state (6 atoms, 5×5×5 k-mesh, further k-points of its own for the field's response): 22 s on 4 vCPUs (Intel Xeon).", "Together these used 22 vCPU-minutes."]}}